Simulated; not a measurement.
{"formula": "VSe5", "space_group": "Cmcm", "property": "surface energy and work function", "of": {"face": "(0 2 1)", "terminations": ["2 Se, with Se at 0.60 Å beneath it as cut", "Se, with Se at 1.14 Å and Se at 1.54 Å beneath it as cut"]}, "method": {"name": "r²SCAN+rVV10 on a slab", "program": "dft", "known_error": "In our r²SCAN tests on four faces of Fe and Ni, work functions were 0.25 to 1.0 eV too low, and Fe's mean surface energy matched measurement; other magnets' are untested."}, "notes": ["The slab was started in the crystal's magnetic order, and no other was tried at the face.", "The surface stress is rough: in our test on one face of a metal, it went from 0.8 to 1.9 N/m with the mesh and the thickness.", "Layers, chains or molecules can stay where the learned potential left them, with forces under the limit, so the outer atoms' moves are unsure.", "The moments are sizes, for each element's outermost atoms, however deep those lie. Each is within a sphere whose radius is about 0.4 of its atom's shortest bond, so a change in that bond at the face changes the value by that alone.", "The cut breaks 4.1 Se–Se (2.88 Å) and 2.0 V–Se (2.58 Å) bonds per nm², for the two new faces together.", "The slab's two sides differ, so its energy and stress are their means, and any pair of numbers is in the order of the terminations.", "The slab is bare and stoichiometric. A learned potential (PET-OMat) chose its cut and starting positions, from which r²SCAN+rVV10 relaxed it, with its middle held. A reconstruction may have been missed, and no other thickness was tried.", "The remaining notes are on the crystal's structure and ground state.", "r²SCAN+rVV10 can give a metal moments that are too large, or that the real one lacks, and can choose the wrong order."], "caution": "Some of these results are doubtful; see the notes after them.", "structure": {"cell": {"a": 3.553, "b": 13.451, "c": 11.98}, "sites": [["V", "4c", 0, 0.1847, 0.25], ["Se", "4c", 0, 0.8238, 0.25], ["Se", "8f", 0, 0.2842, 0.0661], ["Se", "8f", 0, 0.4289, 0.6546]], "relaxed_in": "r²SCAN+rVV10", "starting_structure": "a calculated one from the Alexandria database", "slab": {"atoms": 96, "thickness_A": 11.7, "surface_cell": {"a": 14.21, "b": 13.85, "gamma": 97.4}}}, "values": {"mean_surface_energy_J_per_m2": 0.29, "work_function_eV": null, "mean_tensile_surface_stress_averaged_over_directions_N_per_m": 0.5, "outer_atoms_move_out_from_slab_middle_A": [{"Se": -0.06}, {"Se": {"least": -0.05, "greatest": 0.07}}], "moment_within_spheres_of_topmost_atoms_μB": [{"V": 1.21}, {"V": 1.27}], "their_moment_within_spheres_in_the_crystal_μB": [{"V": 1.22}, {"V": 1.22}]}, "ground_state": {"method": "r²SCAN+rVV10", "program": "dft", "energy_above_hull_meV_per_atom": 15, "magnetic_order": "antiferromagnetic"}, "notes_on_the_results": {"notes": ["The crystal has next to no gap, but the slab has one of 0.22 eV, and its Fermi level is taken at the middle of that. So its levels are unreliable, and aren't given as values.", "Another cut of this face, which the learned potential puts about as low or lower, wasn't calculated to the end or failed a check.", "The remaining notes are on the crystal's structure and ground state.", "In its magnetic order, a distortion shifts atoms by up to 0.02 Å, which is averaged out in the structure that is given.", "The ground state's bands, in r²SCAN+rVV10, touch or overlap only slightly, and that functional can close a real gap."]}, "run_times": {"this_property": ["The learned potential PET-OMat, first guess at the structure, which DFT may not use (48 atoms): 13 s on 4 vCPUs (AMD EPYC).", "The learned potential PET-OMat, screening and relaxations of candidate slabs, 3 runs (at most 96 atoms): from 46 s (1 face) to 4.6 min (6 faces) on 16 vCPUs, summing to 8.5 min.", "r²SCAN+rVV10 relaxation in a fixed cell, 5 runs (spin-polarised, cell with vacuum): from 4.5 min (96 atoms, 9 k-points, 5 steps) to 19 min (96 atoms, 9 k-points, 19 steps) on 16 vCPUs (AMD EPYC), summing to 54 min.", "r²SCAN+rVV10 single point, 7 runs (spin-polarised): from 3.5 min (48 atoms, 192 k-points) to 5.0 min (96 atoms, 20 k-points, cell with vacuum) on 16 vCPUs (AMD EPYC), summing to 28 min.", "r²SCAN+rVV10 single point (96 atoms, 16 k-points, spin-polarised, cell with vacuum): 5.4 min on 32 vCPUs (AMD EPYC).", "r²SCAN+rVV10 single point with band energies, 2 runs (48 atoms, 32 k-points, bands at 17 k-points, spin-polarised, cell with vacuum): 5.6 to 6.4 min each on 16 vCPUs (AMD EPYC).", "r²SCAN+rVV10 single point with band energies (96 atoms, 16 k-points, bands at 14 k-points, spin-polarised, cell with vacuum): 10 min on 32 vCPUs (AMD EPYC).", "Together these used 36 vCPU-hours.", "These runs were for 5 cuts of its faces together."]}}